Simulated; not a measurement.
{"subject": "Diffusion of Mg in place of Co, with one Co vacancy, along the Σ11 (113)[1-10] symmetric tilt boundary of CoSi2 (fluorite)", "series": ["Vacancies, alone or with a guest, diffusing along the Σ11 (113)[1-10] symmetric tilt boundary of CoSi2 (fluorite), in which the moving element changes", "Diffusion of Mg in place of Co, with one Co vacancy, along grain boundaries of CoSi2 (fluorite), in which the boundary changes"], "method": "Plane-wave PAW r²SCAN, at a cutoff of 510 eV, with no spin–orbit coupling, zero-point energy, tunnelling or entropy. The periodic cell has 180 sites and one defect, 8.4 Å from its images. Its size is fixed, as are the atoms at its second boundary, 12.1 Å away. The perfect crystal's cell has 96 sites, and meshes that are about as dense. A learned potential proposed the defect's forms and the hops between them, some of several atoms at once, within about 4.5 Å of the boundary. An optimiser of ours then relaxed on r²SCAN's forces the forms that might be lowest, and the forms and saddles of the lowest routes, aiming at 0.03 eV/Å, on 4 k-points and with a Gaussian smearing of 0.25 eV. Those runs had no spin. It passed by those of the host's hops that the potential, corrected by the case's DFT results, put about 0.3 eV or more under their route's top. For some lesser hop it found only a path that stays under the route's top, and no saddle. Hops in which atoms pass from site to site in a ring round the cell, or that take an antisite about half its width from the rest of the defect, were left out. Each relaxed hop was traced from end to end, in steps that move no atom by more than about 1 Å, so a short one may have no points but its ends and its top. No frequencies were calculated. Each energy is a single point on 25 k-points, with a search for lower electronic states, extrapolated from a smearing of 0.15 eV. There the program solves a few k-points and interpolates to the rest, and the search's trials take a coarser mesh. The other methods are such single points on r²SCAN's deciding structures, on 25 k-points, scaled to their own volume of CoSi2: PBEsol (390 eV, lengths × 0.9993) and RPBE (390 eV, lengths × 1.0144). Lengths, charges and moments are r²SCAN's. A route is a chain of hops that carries Mg on without end, at least partly along the named direction, and its migration barrier is its highest point over that defect's lowest form. A guest and its vacancy or extra atom travel together, within about half the cell's width, so routes on which they part are left out. Of the host's atoms only Co was sent from site to site, so forms and routes with antisites weren't sought, though any that turned up count. They could raise or lower the barrier. Each migration barrier counts from the lowest state in its own cell, so where the boundary binds the mover it can have a higher one than the crystal and still carry more.", "known_errors": "In random cases without a gap, a second search, twice as hard and on another potential, changed the easiest direction's value by 0.03 eV on average (2% of the mean value), and by over 0.1 eV in 4 of 32, and the other direction's by 0.02 eV on average (1% of the mean value), and by over 0.1 eV in 3 of 32. In tests, mostly of metals' grain boundaries, a new search in a cell of about twice the area changed the easiest direction's value by 0.15 eV on average (8% of the mean value), and by over 0.1 eV in 7 of 12, and the other direction's by 0.13 eV on average (6% of the mean value), and by over 0.1 eV in 3 of 11. One ordered boundary or interface at 0 K isn't a real one, which is more disordered and has many routes. ", "lab_check": "Too few measurements could be compared to pass or fail our migration barriers in conducting compounds. The mean error of r²SCAN was 1.56 eV for 3 loosely measured activation energies of guests in films of TiN (205% of their size, with all of ours too high). Such measurements disagree widely, and a film may have open gaps between its grains.", "clean_boundary": {"method": "r²SCAN", "crystal": "fluorite", "sigma": 11, "disorientation_deg": 50.48, "energy_J_m2": 1.024, "excess_volume_A": 0.06, "roomiest_hole_radius_A": 2.29, "roomiest_hole_radius_in_the_bulk_A": 2.3, "repeat_in_coincidence_cells": 2, "found_by": "A search of 2,272 trials on interatomic potentials, ranked by the learned PET-MAD, varied the grains' slide, the boundary's number of atoms and its repeat, at the crystal's composition. r²SCAN relaxed the lowest candidates, and this is the lowest of those that ended soundly, or the simplest that ties with it."}, "doubts": ["At the boundary a lone Co vacancy's lowest route passes through antisites in r²SCAN. Those weren't sought systematically beside the guest, so the guest's barrier may be too high, and its values don't compare with that vacancy's.", "Some of these results are doubtful; see the notes after them."], "in_the_perfect_crystal": [{"defect": "Mg in place of Co, with one Co vacancy", "searched": {"PET-MAD": {"starts": 108, "forms": 66, "paths": 183}, "r²SCAN": {"forms": 6, "paths": 5, "further_tops_looked_at": 9}}, "forms": [{"form": "A", "Mg": {"neighbours_A": {"Co": [2.48, 2.48], "Si": [2.56, 2.57, 2.57, 2.65, 2.82, 2.99, 2.99]}, "next_atom_beyond_those_A": 3.33, "Voronoi_volume_A3": 16.7, "from_the_nearest_Co_site_A": 1.89, "Bader_charge_e": 1.58}, "antisites": ["Mg on Si, 2.3 Å from the empty site", "Si on Co, 3.8 Å from the empty site"], "element_of_the_empty_site": "Co", "emptiest_Co_site_before_it_was_emptied": {"neighbours_A": {"Si": [2.3, 2.3, 2.3, 2.3, 2.3, 2.3, 2.3, 2.3]}, "next_atom_beyond_those_A": 3.76, "Voronoi_volume_A3": 10.6}, "nearest_atom_to_that_site_now_A": 0.03, "Mg_to_that_A": 2.56, "host_atoms_well_off_their_sites": 1, "over_the_lowest_form_eV": {"r²SCAN": 0.0}}, {"form": "B", "Mg": {"neighbours_A": {"Si": [2.5, 2.56, 2.56], "Co": [2.55, 2.55, 2.56]}, "next_atom_beyond_those_A": 2.92, "Voronoi_volume_A3": 16.3, "from_the_nearest_Co_site_A": 1.77, "Bader_charge_e": 1.59}, "antisites": ["Co on Si, 2.3 Å from the empty site", "Mg on Si, 2.3 Å from the empty site", "Si on Co, 3.8 Å from the empty site", "Si on Co, 3.8 Å from the empty site"], "element_of_the_empty_site": "Co", "emptiest_Co_site_before_it_was_emptied": {"neighbours_A": {"Si": [2.3, 2.3, 2.3, 2.3, 2.3, 2.3, 2.3, 2.3]}, "next_atom_beyond_those_A": 3.76, "Voronoi_volume_A3": 10.6}, "nearest_atom_to_that_site_now_A": 0.08, "Mg_to_that_A": 2.57, "host_atoms_well_off_their_sites": 3, "over_the_lowest_form_eV": {"r²SCAN": 1.86}}], "main_hops": [{"hop": 1, "between_forms": ["B", "A"], "atoms_that_move_A": [["Co", 2.38], ["Si", 2.26], ["Mg", 2.12]], "Mg_at_the_top": {"neighbours_A": {"Co": [2.48], "Si": [2.49, 2.5, 2.51, 2.62, 2.71, 2.88, 2.94, 3.0]}, "next_atom_beyond_those_A": 3.14, "Voronoi_volume_A3": 16.0, "Bader_charge_e": 1.58}, "top_over_its_two_ends_eV": {"r²SCAN": [1.0, 2.86]}, "top_over_the_lowest_form_eV": {"r²SCAN": 2.86}}], "lowest_route_in_any_direction": {"hops_in_a_repeat": 9, "repeat_A": 3.76, "highest_hop": 1, "migration_barrier_eV": {"r²SCAN": 2.86, "PBEsol": 2.74, "RPBE": 2.5}}}], "at_the_boundary": [{"defect": "Mg in place of Co, with one Co vacancy", "searched": {"PET-MAD": {"starts": 646, "forms": 403, "paths": 301}, "r²SCAN": {"forms": 39, "paths": 29, "further_tops_looked_at": 16}}, "forms": [{"form": "A", "Mg": {"height_A": 0.05, "neighbours_A": {"Co": [2.55, 2.71, 3.06, 3.09], "Si": [2.56, 2.56, 2.65, 2.67, 2.77, 2.78, 2.94, 2.95, 3.19]}, "next_atom_beyond_those_A": 3.2, "Voronoi_volume_A3": 15.0, "from_the_nearest_Co_site_A": 2.48}, "emptiest_Co_site_before_it_was_emptied": {"height_A": 1.31, "neighbours_A": {"Si": [2.29, 2.31, 2.32, 2.34, 2.35, 2.39, 2.47], "Co": [2.54, 2.62, 2.64, 2.73, 2.73]}, "next_atom_beyond_those_A": 3.49, "Voronoi_volume_A3": 10.9}, "nearest_atom_to_that_site_now_A": 2.1, "Mg_to_that_A": 4.17, "over_the_lowest_form_eV": {"r²SCAN": 0.0}}, {"form": "B", "Mg": {"height_A": 1.2, "neighbours_A": {"Co": [2.46, 2.49, 2.67], "Si": [2.54, 2.58, 2.63, 2.69, 2.69, 2.7]}, "next_atom_beyond_those_A": 3.27, "Voronoi_volume_A3": 15.5, "from_the_nearest_Co_site_A": 2.08}, "antisites": ["Mg on Si, 2.3 Å from the empty site", "Si on Co, 2.5 Å from the empty site"], "element_of_the_empty_site": "Co", "emptiest_Co_site_before_it_was_emptied": {"height_A": 3.57, "neighbours_A": {"Si": [2.27, 2.32, 2.32, 2.32, 2.32, 2.34, 2.36, 2.36], "Co": [2.54]}, "next_atom_beyond_those_A": 3.7, "Voronoi_volume_A3": 10.6}, "nearest_atom_to_that_site_now_A": 0.03, "Mg_to_that_A": 2.54, "host_atoms_well_off_their_sites": 1, "over_the_lowest_form_eV": {"r²SCAN": 1.0}}, {"form": "C", "Mg": {"height_A": 0.19, "neighbours_A": {"Si": [2.47, 2.59, 2.65, 2.74, 2.78, 2.94, 2.96], "Co": [2.61, 3.06]}, "next_atom_beyond_those_A": 3.18, "Voronoi_volume_A3": 17.4, "from_the_nearest_Co_site_A": 1.8}, "emptiest_Co_site_before_it_was_emptied": {"height_A": 1.31, "neighbours_A": {"Si": [2.29, 2.31, 2.32, 2.34, 2.35, 2.39, 2.47], "Co": [2.54, 2.62, 2.64, 2.73, 2.73]}, "next_atom_beyond_those_A": 3.49, "Voronoi_volume_A3": 10.9}, "nearest_atom_to_that_site_now_A": 2.12, "Mg_to_that_A": 4.51, "over_the_lowest_form_eV": {"r²SCAN": 1.46}}, {"form": "D", "Mg": {"height_A": 0.02, "neighbours_A": {"Si": [2.57, 2.59, 2.7, 2.73, 2.79, 2.85, 2.93, 2.95], "Co": [2.66, 2.8, 2.98, 2.99]}, "next_atom_beyond_those_A": 3.24, "Voronoi_volume_A3": 15.5, "from_the_nearest_Co_site_A": 1.33}, "emptiest_Co_site_before_it_was_emptied": {"height_A": 0.03, "neighbours_A": {"Si": [2.37, 2.4, 2.43, 2.45, 2.46, 2.49, 2.52, 2.56, 2.58], "Co": [2.73]}, "next_atom_beyond_those_A": 3.63, "Voronoi_volume_A3": 12.2}, "nearest_atom_to_that_site_now_A": 2.3, "Mg_to_that_A": 4.5, "over_the_lowest_form_eV": {"r²SCAN": 1.77}}, {"form": "E", "Mg": {"height_A": 0.24, "neighbours_A": {"Co": [2.52, 2.68, 2.98], "Si": [2.56, 2.57, 2.59, 2.71, 2.74, 2.78, 2.84, 3.04, 3.1]}, "next_atom_beyond_those_A": 3.18, "Voronoi_volume_A3": 14.8, "from_the_nearest_Co_site_A": 2.44}, "emptiest_Co_site_before_it_was_emptied": {"height_A": 2.05, "neighbours_A": {"Si": [2.2, 2.21, 2.28, 2.29, 2.3, 2.32, 2.33, 2.41]}, "next_atom_beyond_those_A": 3.68, "Voronoi_volume_A3": 10.4}, "nearest_atom_to_that_site_now_A": 2.01, "Mg_to_that_A": 6.18, "over_the_lowest_form_eV": {"r²SCAN": 2.05}}, {"form": "F", "Mg": {"height_A": 0.94, "neighbours_A": {"Co": [2.43, 2.64, 2.7], "Si": [2.54, 2.67, 2.74, 2.75, 2.8, 2.86]}, "next_atom_beyond_those_A": 3.28, "Voronoi_volume_A3": 16.7, "from_the_nearest_Co_site_A": 1.71}, "antisites": ["Si on Co, 4.0 Å from the empty site"], "atoms_between_sites": ["Mg"], "element_of_the_empty_site": "Co", "emptiest_Co_site_before_it_was_emptied": {"height_A": 3.57, "neighbours_A": {"Si": [2.27, 2.32, 2.32, 2.32, 2.32, 2.34, 2.36, 2.36], "Co": [2.54]}, "next_atom_beyond_those_A": 3.7, "Voronoi_volume_A3": 10.6}, "nearest_atom_to_that_site_now_A": 0.06, "Mg_to_that_A": 2.9, "host_atoms_well_off_their_sites": 1, "over_the_lowest_form_eV": {"r²SCAN": 2.42}}, {"form": "G", "Mg": {"height_A": 0.02, "neighbours_A": {"Si": [2.55, 2.64, 2.67, 2.7, 2.7, 2.71, 2.73, 2.73, 2.81], "Co": [2.7]}, "next_atom_beyond_those_A": 3.62, "Voronoi_volume_A3": 16.1, "from_the_nearest_Co_site_A": 0.19}, "emptiest_Co_site_before_it_was_emptied": {"height_A": 2.05, "neighbours_A": {"Si": [2.2, 2.21, 2.28, 2.29, 2.3, 2.32, 2.33, 2.41]}, "next_atom_beyond_those_A": 3.68, "Voronoi_volume_A3": 10.4}, "nearest_atom_to_that_site_now_A": 1.92, "Mg_to_that_A": 5.33, "host_atoms_well_off_their_sites": 1, "over_the_lowest_form_eV": {"r²SCAN": 2.66}}, {"form": "H", "Mg": {"height_A": 0.04, "neighbours_A": {"Si": [2.57, 2.59, 2.7, 2.73, 2.82, 2.83, 2.95, 2.97], "Co": [2.65, 2.78, 2.96, 3.02]}, "next_atom_beyond_those_A": 3.27, "Voronoi_volume_A3": 15.6, "from_the_nearest_Co_site_A": 1.32, "moment_muB": 0.0}, "emptiest_Co_site_before_it_was_emptied": {"height_A": 0.03, "neighbours_A": {"Si": [2.37, 2.4, 2.43, 2.45, 2.46, 2.49, 2.52, 2.56, 2.58], "Co": [2.73]}, "next_atom_beyond_those_A": 3.63, "Voronoi_volume_A3": 12.2}, "nearest_atom_to_that_site_now_A": 2.31, "Mg_to_that_A": 4.48, "host_atoms_well_off_their_sites": 1, "over_the_lowest_form_eV": {"r²SCAN": 3.43}}], "main_hops": [{"hop": 1, "between_forms": ["C", "D"], "atoms_that_move_A": [["Mg", 4.11], ["Si", 1.06], ["Si", 0.98]], "Mg_at_the_top": {"height_A": 0.01, "neighbours_A": {"Co": [2.35, 2.6, 2.6], "Si": [2.46, 2.59, 2.6]}, "next_atom_beyond_those_A": 3.09, "Voronoi_volume_A3": 18.4}, "top_over_its_two_ends_eV": {"r²SCAN": [2.62, 2.32]}, "top_over_the_lowest_form_eV": {"r²SCAN": 4.09}}, {"hop": 2, "between_forms": ["B", "F"], "atoms_that_move_A": [["Co", 3.11]], "Co_at_the_top": {"height_A": 0.4, "neighbours_A": {"Si": [2.13, 2.39, 2.41, 2.46], "Mg": [2.34]}, "next_atom_beyond_those_A": 2.73, "Voronoi_volume_A3": 13.9, "moment_muB": 0.8}, "top_over_its_two_ends_eV": {"r²SCAN": [3.45, 2.03]}, "top_over_the_lowest_form_eV": {"r²SCAN": 4.44}}, {"hop": 3, "between_forms": ["G", "E"], "atoms_that_move_A": [["Co", 2.94], ["Mg", 2.3]], "Mg_at_the_top": {"height_A": 0.11, "neighbours_A": {"Si": [2.53, 2.63, 2.67, 2.68, 2.68, 2.7, 2.72, 2.74, 2.74]}, "next_atom_beyond_those_A": 3.58, "Voronoi_volume_A3": 16.7}, "top": "A saddle that converged only to 0.22 eV/Å.", "top_over_its_two_ends_eV": {"r²SCAN": [1.93, 2.54]}, "top_over_the_lowest_form_eV": {"r²SCAN": 4.59}}, {"hop": 4, "between_forms": ["one that isn't listed", "one that isn't listed"], "atoms_that_move_A": [["Co", 2.29], ["Si", 1.62], ["Co", 1.12]], "Co_at_the_top": {"height_A": 2.07, "neighbours_A": {"Si": [2.14, 2.17, 2.2, 2.25]}, "next_atom_beyond_those_A": 2.76, "Voronoi_volume_A3": 13.8, "moment_muB": -0.0}, "top_over_the_lowest_form_eV": {"r²SCAN": 4.8}}, {"hop": 5, "between_forms": ["H", "D"], "atoms_that_move_A": [["Co", 2.32]], "Co_at_the_top": {"height_A": 2.38, "neighbours_A": {"Si": [2.1, 2.16, 2.16, 2.19]}, "next_atom_beyond_those_A": 2.71, "Voronoi_volume_A3": 13.6, "moment_muB": 0.79}, "top_over_its_two_ends_eV": {"r²SCAN": [1.38, 3.04]}, "top_over_the_lowest_form_eV": {"r²SCAN": 4.81}}], "lowest_route_along_[1-10]": {"hops_in_a_repeat": 20, "repeat_A": {"[1-10]": 7.52, "[33-2]": 0.0}, "highest_hop": 2, "migration_barrier_eV": {"r²SCAN": 4.44, "PBEsol": 4.34, "RPBE": 3.91}}, "lowest_route_along_[33-2]": {"hops_in_a_repeat": 19, "repeat_A": {"[1-10]": 1.88, "[33-2]": 6.23}, "highest_hop": 5, "migration_barrier_eV": {"r²SCAN": 4.81, "PBEsol": 4.64, "RPBE": 4.26}}}], "result": {"in the perfect crystal": {"migration_barrier_eV": {"r²SCAN": 2.86, "PBEsol": 2.74, "RPBE": 2.5}}, "along [1-10]": {"migration_barrier_eV": {"r²SCAN": 4.44, "PBEsol": 4.34, "RPBE": 3.91}}, "along [33-2]": {"migration_barrier_eV": {"r²SCAN": 4.81, "PBEsol": 4.64, "RPBE": 4.26}}, "segregation_energy_eV_negative_if_bound": {"r²SCAN": -3.05, "PBEsol": -2.95, "RPBE": -2.67}, "easiest_top_over_the_lowest_state_in_the_perfect_crystal_eV": {"r²SCAN": 1.39, "PBEsol": 1.39, "RPBE": 1.24}, "easiest_direction_less_the_perfect_crystal_eV": {"r²SCAN": 1.58, "PBEsol": 1.6, "RPBE": 1.41}, "agreement": "The methods agree on the sign. In r²SCAN, PBEsol and RPBE the migration barrier is higher along the boundary. They span 0.19 eV, or 12% of the largest.", "with_the_segregation_energy_counted": {"about": "That difference plus the segregation energy is the change in the activation energy of the flux that this defect carries, while it's dilute and in equilibrium with the perfect crystal. A strongly bound one soon fills its sites, and then gains less. Another defect may carry more.", "easiest_direction_less_the_perfect_crystal_eV": {"r²SCAN": -1.47, "PBEsol": -1.35, "RPBE": -1.27}, "agreement": "The methods agree on the sign. In r²SCAN, PBEsol and RPBE that flux has a lower activation energy along the boundary. They span 0.20 eV, or 14% of the largest."}, "log10_rates": {"about": "The common logarithm of (kT/h) exp(−E/kT), per second, with that migration barrier as E. The prefactor is assumed, and entropies and correlation are left out, so it may be off by a few powers of ten. It's for a defect that is already there.", "at_100_C": {"easiest direction": {"r²SCAN": -47.1, "PBEsol": -45.7, "RPBE": -39.9, "spread": 7.2}, "perfect crystal": {"r²SCAN": -25.7, "PBEsol": -24.1, "RPBE": -20.9, "spread": 4.8}}, "at_400_C": {"easiest direction": {"r²SCAN": -20.1, "PBEsol": -19.3, "RPBE": -16.1, "spread": 4.0}, "perfect crystal": {"r²SCAN": -8.3, "PBEsol": -7.4, "RPBE": -5.6, "spread": 2.7}}}}, "structures": {"of": "Mg in place of Co, with one Co vacancy, at the boundary, relaxed in r²SCAN", "cell_A": [[9.3966, 6.233, 0.0], [-5.638, 6.233, 0.0], [0.0, 0.0, 24.167]], "boundary_at_z_A": 12.08, "symbols": "Si Si Si Si Si Si Si Si Si Si Si Si Si Si Si Si Si Si Si Si Co Co Co Co Co Co Si Si Si Si Si Si Si Si Si Si Si Si Si Si Si Si Si Si Si Si Si Si Si Si Si Si Si Si Si Si Si Si Si Si Si Si Si Si Si Si Si Si Si Si Si Si Si Si Si Si Si Si Si Si Si Si Si Si Si Si Si Si Si Si Si Si Si Si Si Si Si Si Si Si Si Si Si Si Si Si Si Si Si Si Si Si Si Si Si Si Si Si Si Si Si Si Si Si Si Si Co Co Co Co Co Co Co Co Co Co Co Co Co Co Co Co Co Co Co Co Co Co Co Co Co Co Co Co Co Co Co Co Co Co Co Co Co Co Co Co Co Co Co Co Co Co Co Co Co Co Co Co Mg", "lowest_form_A": [[5.77, 3.02, 0.04], [1.75, 3.0, 0.04], [3.74, 4.72, 1.1], [7.53, 4.78, 1.14], [3.75, 0.21, 1.38], [7.53, 0.15, 1.49], [1.9, 6.19, 22.57], [3.75, 0.09, 22.69], [7.52, 4.69, 23.04], [3.75, 4.53, 23.04], [7.65, 9.26, 0.04], [3.63, 9.23, 0.04], [5.62, 10.95, 1.1], [9.41, 11.02, 1.14], [5.63, 6.44, 1.38], [9.41, 6.39, 1.49], [3.78, 12.42, 22.57], [5.63, 6.33, 22.69], [9.4, 10.92, 23.04], [5.63, 10.76, 23.04], [7.51, 2.23, 22.85], [1.81, 0.6, 24.09], [5.7, 0.65, 24.14], [9.39, 8.46, 22.85], [3.69, 6.83, 24.09], [7.58, 6.89, 24.14], [5.64, 1.79, 2.29], [1.88, 1.76, 2.3], [3.77, 3.48, 3.28], [7.51, 3.48, 3.3], [1.88, 5.17, 4.07], [5.64, 5.18, 4.07], [1.88, 0.63, 4.74], [5.63, 0.63, 4.74], [3.76, 2.3, 5.56], [7.52, 2.3, 5.57], [1.88, 4.02, 6.46], [5.64, 4.01, 6.46], [3.76, 5.69, 7.28], [7.53, 5.7, 7.28], [7.52, 1.15, 7.99], [3.75, 1.14, 7.95], [1.88, 2.84, 8.72], [5.66, 2.83, 8.76], [7.55, 4.54, 9.73], [3.76, 4.52, 9.72], [7.5, -0.14, 10.59], [5.68, 6.19, 10.52], [1.86, 1.61, 10.89], [5.64, 1.47, 10.91], [3.38, 3.2, 12.05], [8.36, 3.38, 12.05], [5.64, 1.46, 13.18], [1.86, 1.59, 13.2], [5.68, 6.16, 13.57], [1.87, 6.07, 13.51], [3.76, 4.49, 14.37], [7.55, 4.51, 14.36], [5.65, 2.78, 15.34], [1.89, 2.79, 15.37], [7.52, 1.1, 16.08], [3.75, 1.09, 16.12], [7.52, 5.63, 16.8], [3.76, 5.62, 16.82], [5.64, 3.94, 17.63], [1.88, 3.95, 17.63], [7.52, 2.21, 18.5], [3.77, 2.2, 18.52], [5.65, 0.53, 19.32], [1.87, 0.53, 19.33], [1.87, 5.07, 20.03], [5.65, 5.07, 20.03], [7.51, 3.4, 20.75], [3.76, 3.36, 20.82], [1.95, 1.63, 21.76], [5.56, 1.65, 21.78], [7.52, 8.03, 2.29], [3.76, 8.0, 2.3], [5.64, 9.71, 3.28], [9.38, 9.71, 3.3], [3.76, 11.41, 4.07], [7.52, 11.41, 4.07], [3.76, 6.86, 4.75], [7.51, 6.86, 4.74], [5.63, 8.53, 5.56], [9.39, 8.54, 5.57], [3.76, 10.26, 6.47], [7.51, 10.26, 6.47], [5.64, 11.93, 7.29], [9.39, 11.92, 7.3], [9.39, 7.38, 7.95], [5.64, 7.38, 7.97], [3.76, 9.08, 8.75], [7.49, 9.09, 8.74], [9.39, 10.78, 9.75], [5.63, 10.79, 9.79], [9.37, 6.19, 10.58], [7.5, 12.35, 10.62], [3.76, 7.67, 10.89], [7.52, 7.9, 10.92], [5.16, 9.6, 12.05], [9.35, 9.46, 12.05], [7.52, 7.88, 13.17], [3.76, 7.65, 13.2], [7.5, 12.33, 13.48], [3.74, 12.4, 13.51], [5.63, 10.75, 14.3], [9.39, 10.75, 14.34], [7.49, 9.04, 15.35], [3.76, 9.03, 15.35], [9.4, 7.32, 16.12], [5.64, 7.32, 16.11], [9.39, 11.86, 16.79], [5.64, 11.85, 16.82], [7.51, 10.19, 17.62], [3.77, 10.18, 17.62], [9.39, 8.44, 18.51], [5.64, 8.44, 18.52], [7.52, 6.76, 19.32], [3.75, 6.76, 19.32], [3.75, 11.3, 20.04], [7.52, 11.3, 20.04], [9.39, 9.63, 20.75], [5.64, 9.59, 20.82], [3.83, 7.86, 21.76], [7.44, 7.88, 21.78], [5.64, 4.11, 2.04], [1.87, 4.04, 2.06], [3.76, 1.19, 3.46], [7.52, 1.2, 3.49], [3.76, 4.6, 5.27], [7.52, 4.61, 5.28], [1.88, 1.72, 6.74], [5.64, 1.71, 6.76], [5.65, 5.11, 8.54], [1.88, 5.12, 8.54], [7.53, 2.27, 10.04], [3.77, 2.23, 9.98], [7.53, 5.78, 12.04], [3.72, 5.54, 12.04], [3.76, 2.2, 14.11], [7.53, 2.24, 14.05], [5.65, 5.06, 15.55], [1.88, 5.07, 15.55], [5.64, 1.64, 17.32], [1.88, 1.64, 17.34], [7.52, 4.52, 18.8], [3.76, 4.5, 18.84], [3.76, 1.07, 20.58], [7.52, 1.08, 20.58], [1.85, 3.91, 22.08], [5.66, 3.96, 22.09], [7.52, 10.34, 2.04], [3.75, 10.28, 2.06], [5.64, 7.43, 3.46], [9.39, 7.43, 3.49], [5.64, 10.84, 5.27], [9.39, 10.84, 5.28], [3.76, 7.95, 6.77], [7.51, 7.95, 6.76], [7.5, 11.36, 8.56], [3.77, 11.37, 8.56], [9.4, 8.5, 9.95], [5.61, 8.48, 10.0], [9.38, 11.82, 12.05], [5.62, 12.04, 12.04], [5.61, 8.46, 14.09], [9.4, 8.47, 14.14], [7.5, 11.31, 15.53], [3.77, 11.32, 15.53], [7.51, 7.88, 17.32], [3.76, 7.87, 17.32], [9.4, 10.75, 18.8], [5.64, 10.74, 18.84], [5.64, 7.3, 20.58], [9.4, 7.31, 20.59], [3.73, 10.14, 22.08], [7.54, 10.2, 22.09], [5.85, 3.86, 12.03]], "top_of_the_easiest_route_A": [[5.77, 3.02, 0.04], [1.75, 3.0, 0.04], [3.74, 4.72, 1.1], [7.53, 4.78, 1.14], [3.75, 0.21, 1.38], [7.53, 0.15, 1.49], [1.9, 6.19, 22.57], [3.75, 0.09, 22.69], [7.52, 4.69, 23.04], [3.75, 4.53, 23.04], [7.65, 9.26, 0.04], [3.63, 9.23, 0.04], [5.62, 10.95, 1.1], [9.41, 11.02, 1.14], [5.63, 6.44, 1.38], [9.41, 6.39, 1.49], [3.78, 12.42, 22.57], [5.63, 6.33, 22.69], [9.4, 10.92, 23.04], [5.63, 10.76, 23.04], [7.51, 2.23, 22.85], [1.81, 0.6, 24.09], [5.7, 0.65, 24.14], [9.39, 8.46, 22.85], [3.69, 6.83, 24.09], [7.58, 6.89, 24.14], [5.64, 1.8, 2.28], [1.88, 1.77, 2.29], [3.77, 3.49, 3.26], [7.51, 3.51, 3.29], [1.88, 5.22, 4.01], [5.64, 5.22, 4.04], [1.88, 0.67, 4.72], [5.64, 0.68, 4.72], [3.77, 2.33, 5.52], [7.51, 2.37, 5.53], [1.89, 4.01, 6.31], [5.65, 4.09, 6.43], [3.87, 5.84, 7.12], [7.5, 5.78, 7.25], [7.51, 1.42, 7.97], [3.75, 1.24, 7.96], [1.87, 2.82, 8.71], [5.59, 2.98, 8.71], [7.44, 4.78, 9.65], [3.79, 4.66, 9.87], [7.53, -0.98, 8.46], [5.62, 6.22, 10.61], [1.88, 1.71, 11.0], [5.59, 2.21, 11.06], [3.49, 3.33, 12.13], [7.68, 3.33, 12.14], [5.61, 1.35, 13.16], [1.85, 1.44, 13.26], [5.63, 6.02, 13.47], [1.85, 5.92, 13.51], [3.79, 4.43, 14.42], [7.51, 4.4, 14.42], [5.63, 2.71, 15.33], [1.88, 2.72, 15.4], [7.52, 1.02, 16.14], [3.76, 1.01, 16.13], [7.52, 5.56, 16.83], [3.77, 5.56, 16.84], [5.64, 3.9, 17.63], [1.89, 3.88, 17.66], [7.52, 2.17, 18.52], [3.77, 2.16, 18.53], [5.64, 0.49, 19.33], [1.88, 0.48, 19.35], [1.88, 5.04, 20.04], [5.64, 5.04, 20.04], [7.51, 3.37, 20.77], [3.77, 3.34, 20.83], [1.95, 1.62, 21.77], [5.56, 1.64, 21.78], [7.51, 8.04, 2.28], [3.76, 8.01, 2.28], [5.64, 9.74, 3.27], [9.38, 9.73, 3.28], [3.76, 11.45, 4.04], [7.52, 11.45, 4.05], [3.76, 6.92, 4.71], [7.51, 6.92, 4.75], [5.64, 8.59, 5.54], [9.38, 8.56, 5.53], [3.76, 10.35, 6.43], [7.5, 10.31, 6.43], [5.64, 12.01, 7.24], [9.28, 12.05, 7.15], [9.38, 7.47, 7.96], [5.64, 7.5, 7.97], [3.79, 9.19, 8.67], [7.51, 9.18, 8.75], [9.32, 10.88, 9.78], [5.72, 10.91, 9.68], [9.41, 6.35, 10.49], [7.51, 12.54, 10.52], [3.73, 7.9, 10.92], [7.5, 7.96, 10.97], [5.51, 9.48, 12.14], [9.25, 9.2, 12.26], [7.5, 7.68, 13.24], [3.74, 7.68, 13.21], [7.49, 12.31, 13.57], [3.76, 12.24, 13.54], [5.64, 10.64, 14.4], [9.43, 10.57, 14.46], [7.48, 8.93, 15.41], [3.75, 8.92, 15.38], [9.39, 7.2, 16.23], [5.64, 7.25, 16.15], [9.4, 11.81, 16.83], [5.65, 11.78, 16.84], [7.52, 10.12, 17.66], [3.77, 10.11, 17.65], [9.4, 8.4, 18.54], [5.63, 8.39, 18.54], [7.52, 6.72, 19.36], [3.75, 6.72, 19.35], [3.76, 11.27, 20.04], [7.52, 11.27, 20.05], [9.39, 9.6, 20.77], [5.64, 9.57, 20.83], [3.83, 7.85, 21.77], [7.44, 7.87, 21.79], [5.64, 4.12, 2.03], [1.87, 4.05, 2.05], [3.76, 1.22, 3.45], [7.52, 1.23, 3.48], [3.76, 4.64, 5.23], [7.51, 4.67, 5.26], [1.88, 1.79, 6.74], [5.64, 1.8, 6.75], [5.56, 5.26, 8.5], [-1.86, 5.23, 8.49], [7.52, 2.55, 9.96], [3.72, 2.35, 9.97], [7.62, 5.72, 11.97], [3.74, 5.64, 12.05], [3.74, 2.16, 14.13], [7.5, 2.12, 14.11], [5.65, 5.01, 15.55], [1.89, 5.0, 15.58], [5.64, 1.6, 17.34], [1.89, 1.57, 17.36], [7.52, 4.47, 18.82], [3.76, 4.46, 18.86], [3.76, 1.05, 20.6], [7.52, 1.06, 20.59], [1.85, 3.9, 22.08], [5.66, 3.96, 22.1], [7.52, 10.35, 2.03], [3.75, 10.28, 2.05], [5.64, 7.46, 3.45], [9.39, 7.46, 3.47], [5.64, 10.89, 5.25], [9.4, 10.88, 5.26], [3.75, 8.04, 6.73], [7.52, 8.04, 6.77], [3.77, 11.49, 8.51], [9.43, 8.64, 10.03], [5.62, 8.58, 10.02], [3.79, 10.32, 10.79], [10.76, 10.58, 11.68], [5.68, 11.87, 12.03], [5.62, 8.36, 14.12], [9.37, 8.27, 14.25], [7.53, 11.22, 15.55], [3.76, 11.2, 15.56], [7.51, 7.81, 17.38], [3.76, 7.82, 17.36], [9.4, 10.71, 18.82], [5.64, 10.69, 18.86], [5.64, 7.28, 20.6], [9.4, 7.29, 20.6], [3.73, 10.14, 22.09], [7.54, 10.19, 22.1], [1.56, 6.49, 10.77]]}, "notes_on_the_results": {"doubts": ["For Mg in place of Co, with one Co vacancy, at the boundary: its route along [1-10] passes a form with an atom on another element's site, and such routes weren't sought systematically.", "For Mg in place of Co, with one Co vacancy, at the boundary: its route along [33-2] passes a form with an atom on another element's site, and such routes weren't sought systematically.", "For Mg in place of Co, with one Co vacancy, in the perfect crystal: its lowest form has an atom on another element's site, and might come apart. Such forms weren't sought systematically, so other cells may have one that was missed. In r²SCAN, at the relaxations' settings, it lies 0.96 eV under the lowest relaxed form with none, from which its barriers would be that much lower.", "For Mg in place of Co, with one Co vacancy, in the perfect crystal: its route in any direction passes a form with an atom on another element's site, and such routes weren't sought systematically."]}, "run_times": ["search for forms and paths on the learned potential PET-MAD, 2 runs (95 to 179 atoms): 27 to 16,182 s each on 16 vCPUs (AMD EPYC, AMD EPYC 9755).", "r²SCAN relaxations of forms, paths and saddles in the DFT code, 23 runs (95 to 179 atoms): 14 to 307 s each on one H100.", "force constants on the learned potential PET-MAD, from which DFT's optimiser starts, 19 runs (95 to 179 atoms): 42 to 526 s each on 8 vCPUs (AMD EPYC, AMD EPYC 9755, Intel Xeon).", "search for forms and paths on the learned potential PET-MAD, 19 runs (95 to 179 atoms): 2 to 2,707 s each on 8 vCPUs (AMD EPYC, AMD EPYC 9755, Intel Xeon).", "r²SCAN single point, with a search for lower electronic states, in the DFT code, 14 runs (179 to 180 atoms): 57 to 104 s each on one H100.", "PBEsol stresses of the perfect crystal, for its lattice, in the DFT code (3 atoms): 6 s on 16 vCPUs (AMD EPYC).", "PBEsol single point, with a search for lower electronic states, in the DFT code, 5 runs (179 to 180 atoms): 23 to 28 s each on one H100.", "RPBE stresses of the perfect crystal, for its lattice, in the DFT code (3 atoms): 6 s on 16 vCPUs (AMD EPYC).", "RPBE single point, with a search for lower electronic states, in the DFT code, 4 runs (179 atoms): 27 to 36 s each on one H100.", "RPBE single point, with a search for lower electronic states, in the DFT code (180 atoms): 26 s on one H200.", "r²SCAN relaxations of forms, paths and saddles in the DFT code, 8 runs (95 atoms): 252 to 754 s each on 8 vCPUs (AMD EPYC 9755).", "r²SCAN single point, with a search for lower electronic states, in the DFT code, 4 runs (95 to 96 atoms): 340 to 602 s each on 8 vCPUs (AMD EPYC, AMD EPYC 9755).", "PBEsol single point, with a search for lower electronic states, in the DFT code, 3 runs (95 to 96 atoms): 149 to 273 s each on 8 vCPUs (AMD EPYC, AMD EPYC 9755).", "RPBE single point, with a search for lower electronic states, in the DFT code, 3 runs (95 to 96 atoms): 137 to 292 s each on 8 vCPUs (AMD EPYC, AMD EPYC 9755)."]}